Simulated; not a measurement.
{"material": "amorphous Hf₅₅Y₃₉Al₆ oxide", "family": "amorphous high-κ oxides", "design": {"base": "Hf", "second": "Al", "second_percent": 6, "third": "Y", "third_percent": 39, "fourth": null, "fourth_percent": 0, "nitrogen": 0}, "nominal_atomic_percent": {"Al": 2.16, "Hf": 19.82, "O": 63.96, "Y": 14.05}, "method": "One cell of this glass, which learned potentials quenched from the melt and DFT then relaxed. One cell's values scatter about the glass's. Springs kept the hot anions from pairing. So fast a quench leaves more disorder than a real glass has, and the composition may really crystallise or unmix. VASP then calculated the cells in r²SCAN+rVV10 at one k-point, without spin. A cell counts as relaxed if no force is over 0.15 eV/Å. A learned potential proposes how the ions follow a strain or a field, and directions in which it slides are pinned. That can leave one cell's modulus a fifth too high. The moduli are Voigt's averages, an upper bound. Neighbours are counted within 1.32 times the cation's usual distance to its three nearest anions, and their means are over the cations. The mean bond length averages each kind of bond's median. The formation energy is from the elements' crystals and molecules, whose runs had their own cutoff and k-meshes, with no correction. The electrons' responses are plain r²SCAN's. The spectrum is of independent electrons on a finer mesh, with the empty bands raised by HSE06's shift. Tauc's line is fitted where α is 30,000 to 200,000 per cm, and no gap is given where it ends well below the cells' lowest transitions. The index is at 633 nm, from ε∞ in a finite field, with that spectrum's dispersion.", "check_against_measurements": {"summary": "Against measurements on dense films and bulk glasses of oxides and oxynitrides, this method's mean error, and its root-mean-square error in a change, were: density 1% low and 5% (45 cases); Young's modulus 18% low and 21% (29 cases); index 1% high and 3% (34 cases); dielectric constant κ 3% low and 37% (76 cases); Tauc gap 13% low and 23% (31 cases, and 1 with no value). Over amorphous materials of all sorts, they were 1% high and 2% for 50 bond lengths, and 1% high and 13% for 53 coordination numbers. No formation energy or thermal conductivity was compared.", "properties": {"density": {"bar": "met", "least_change_taken_as_resolved": "12%"}, "Young's modulus": {"bar": "missed, with an error in a change of 21% (23% among films), against a bar of 11% and 64% for predicting no change", "least_change_taken_as_resolved": "26%"}, "refractive index": {"bar": "missed, with an error in a change of 4.1% among films, against a bar of 3.5% and 19% for predicting no change", "least_change_taken_as_resolved": "7%"}, "dielectric constant κ": {"bar": "missed, with an error in a change of 37% (45% among films), against a bar of 15% and 90% for predicting no change", "least_change_taken_as_resolved": "57%"}, "Tauc gap": {"bar": "missed, with an error in a change of 23%, against a bar of 9% and 39% for predicting no change", "least_change_taken_as_resolved": "26%"}, "mean bond length": {"bar": "missed, with an error in a change of 2.7% among films, against a bar of 2% and 22% for predicting no change", "least_change_taken_as_resolved": "4%"}, "mean coordination number": {"bar": "missed, with an error in a change of 13% (15% among films), against a bar of 10% and 69% for predicting no change", "least_change_taken_as_resolved": "17%"}}}, "atoms_in_the_cell": {"Al": 2, "Hf": 20, "O": 64, "Y": 14}, "density_g_per_cm3": 7.597, "youngs_modulus_gpa": 130.73, "mean_coordination": 6.417, "mean_bond_length_angstrom": 2.188, "formation_energy_ev_per_atom": -3.762, "static_dielectric_constant": 19.319, "refractive_index": 2.037, "tauc_gap_ev": 5.466, "bulk_modulus_gpa": 120.644, "shear_modulus_gpa": 49.541, "electronic_dielectric_constant": 4.034, "hse06_gap_between_levels_at_gamma_ev": 5.425, "failures": [], "structure_from_the_learned_potential": {"cubic_cell_side_angstrom": 10.906, "positions_angstrom": {"Al": [[8.641, 7.732, 10.254], [8.307, 8.537, 7.298]], "Hf": [[6.008, 3.524, 1.136], [2.74, 6.885, 8.929], [0.416, 9.082, 8.266], [0.218, 2.668, 9.021], [0.541, 6.551, 3.716], [3.261, 5.951, 5.313], [5.81, 6.93, 9.494], [4.517, 9.49, 8.158], [7.975, 0.667, 8.15], [6.578, 6.701, 2.05], [6.1, 4.043, 7.284], [8.583, 0.999, 0.433], [5.001, 1.17, 6.317], [10.451, 0.379, 5.751], [5.844, 4.242, 4.201], [0.345, 9.13, 0.438], [9.285, 8.992, 2.727], [8.344, 6.565, 5.324], [2.746, 0.432, 10.557], [2.412, 9.349, 5.313]], "O": [[10.208, 4.109, 7.873], [9.501, 10.607, 3.958], [3.968, 7.802, 5.17], [7.28, 8.286, 5.876], [10.305, 3.692, 10.627], [3.871, 0.234, 9.001], [0.632, 8.407, 2.578], [10.515, 2.248, 4.509], [9.55, 7.343, 6.849], [7.599, 2.709, 7.955], [0.694, 7.116, 8.627], [4.098, 5.967, 10.145], [1.753, 10.466, 1.292], [9.953, 10.488, 1.249], [3.538, 1.642, 5.155], [1.759, 7.626, 0.084], [7.625, 4.941, 1.35], [2.578, 6.459, 3.115], [9.13, 6.099, 9.881], [3.755, 4.209, 4.137], [5.821, 0.231, 4.506], [1.155, 10.263, 9.732], [2.551, 8.755, 8.074], [9.589, 7.819, 0.991], [0.411, 1.807, 7.048], [7.48, 10.761, 10.02], [3.442, 9.781, 3.59], [8.533, 1.17, 6.058], [4.8, 8.731, 10.078], [1.291, 0.2, 4.532], [9.416, 2.052, 2.005], [1.97, 2.165, 9.939], [7.505, 8.004, 8.758], [3.972, 10.188, 6.298], [0.406, 5.224, 2.1], [4.579, 2.756, 7.733], [4.136, 3.316, 0.526], [2.677, 5.715, 7.276], [2.095, 2.377, 2.76], [7.013, 7.566, 0.234], [6.204, 10.774, 7.535], [5.728, 2.534, 2.809], [6.262, 4.91, 9.139], [9.612, 7.529, 3.998], [9.889, 5.24, 4.785], [9.572, 1.422, 9.412], [7.343, 2.585, 10.903], [4.319, 0.192, 0.978], [0.701, 9.769, 6.447], [6.158, 2.727, 5.616], [9.255, 10.059, 7.442], [9.932, 8.869, 9.737], [6.844, 6.102, 3.987], [5.201, 5.147, 2.199], [7.338, 0.253, 1.829], [1.428, 7.445, 5.361], [7.373, 8.521, 2.829], [5.06, 8.05, 2.126], [5.134, 5.196, 5.927], [7.886, 3.502, 3.978], [1.696, 4.861, 9.542], [4.748, 7.408, 7.926], [1.429, 4.909, 5.06], [7.759, 5.038, 6.53]], "Y": [[7.657, 1.265, 3.806], [9.386, 4.098, 2.535], [3.963, 0.971, 3.07], [0.345, 0.885, 2.662], [2.866, 4.433, 2.18], [2.921, 8.341, 1.983], [3.538, 3.798, 9.437], [5.647, 8.924, 4.424], [8.397, 4.132, 9.597], [1.724, 2.719, 5.037], [6.056, 9.77, 0.666], [9.091, 3.321, 6.013], [0.175, 5.813, 10.756], [0.34, 5.841, 6.908]]}}, "structure_relaxed_by_dft": {"cubic_cell_side_angstrom": 10.88, "positions_angstrom": {"Al": [[8.601, 7.703, 10.222], [8.28, 8.585, 7.317]], "Hf": [[5.931, 3.591, 1.073], [2.837, 7.134, 8.887], [0.312, 9.011, 8.155], [0.234, 2.684, 9.005], [0.522, 6.456, 3.822], [3.269, 5.931, 5.344], [5.78, 6.899, 9.488], [4.625, 9.532, 8.06], [7.978, 0.726, 8.157], [6.581, 6.729, 2.074], [6.051, 4.073, 7.275], [8.543, 0.938, 0.448], [5.082, 1.207, 6.244], [10.425, 0.405, 5.761], [5.869, 4.278, 4.165], [0.346, 9.056, 0.401], [9.31, 8.928, 2.729], [8.358, 6.588, 5.392], [2.742, 0.344, 10.484], [2.431, 9.307, 5.415]], "O": [[10.003, 4.009, 7.881], [9.523, 10.539, 3.974], [3.968, 7.785, 5.17], [7.309, 8.333, 5.869], [10.176, 3.713, 10.78], [3.945, 0.25, 8.958], [0.586, 8.374, 2.631], [10.497, 2.207, 4.557], [9.59, 7.432, 6.928], [7.466, 2.695, 7.975], [0.795, 7.125, 8.673], [3.987, 5.929, 10.03], [1.744, 10.37, 1.267], [9.93, 10.408, 1.242], [3.602, 1.663, 5.124], [1.773, 7.539, 0.132], [7.543, 5.014, 1.212], [2.557, 6.412, 3.186], [9.146, 6.094, 9.796], [3.778, 4.197, 4.142], [5.863, 0.291, 4.458], [1.205, 10.088, 9.648], [2.586, 8.839, 7.761], [9.57, 7.753, 0.959], [0.496, 1.777, 7.129], [7.411, 10.727, 9.99], [3.432, 9.767, 3.631], [8.516, 1.19, 6.076], [4.563, 8.637, 10.025], [1.348, 0.248, 4.605], [9.4, 1.93, 2.053], [1.951, 2.07, 9.959], [7.443, 7.997, 8.738], [4.108, 10.194, 6.21], [0.413, 5.182, 2.136], [4.51, 2.795, 7.647], [4.053, 3.411, 0.469], [2.755, 5.769, 7.371], [2.1, 2.346, 2.77], [6.962, 7.591, 0.215], [6.251, 10.764, 7.487], [5.721, 2.585, 2.754], [6.214, 4.902, 9.157], [9.508, 7.314, 3.863], [9.979, 5.302, 5.113], [9.503, 1.461, 9.452], [7.361, 2.589, 0.106], [4.285, 0.203, 0.962], [0.595, 9.661, 6.324], [6.243, 2.79, 5.58], [9.258, 10.086, 7.469], [9.871, 8.848, 9.69], [6.862, 6.137, 4.008], [5.192, 5.184, 2.21], [7.271, 0.212, 1.825], [1.441, 7.382, 5.408], [7.37, 8.525, 2.824], [5.04, 8.052, 2.11], [5.142, 5.224, 5.9], [7.941, 3.587, 3.845], [1.345, 4.505, 9.214], [4.833, 7.454, 7.871], [1.483, 4.836, 5.165], [7.697, 5.067, 6.538]], "Y": [[7.708, 1.298, 3.742], [9.352, 4.037, 2.183], [3.988, 0.974, 3.058], [0.39, 0.815, 2.692], [2.847, 4.412, 2.219], [2.88, 8.304, 2.066], [3.407, 3.806, 9.312], [5.631, 8.945, 4.417], [8.356, 4.105, 9.572], [1.748, 2.655, 5.072], [5.98, 9.744, 0.644], [9.011, 3.366, 5.942], [0.19, 5.778, 10.689], [0.391, 5.706, 7.044]]}}, "run_times": ["melt and quench on the learned potential PET-MAD-S 1.6 (with VASP's single points, to correct its pressure), 6 runs (97 to 100 atoms): 6,175 to 10,870 s each on 4 vCPUs (AMD EPYC).", "r²SCAN+rVV10 relaxation in VASP, 6 runs (97 to 100 atoms): 474 to 1,760 s each on 16 vCPUs (AMD EPYC).", "r²SCAN response to a field in VASP, 4 runs (97 to 100 atoms): 872 to 2,201 s each on 16 vCPUs (AMD EPYC, Intel Xeon).", "r²SCAN+rVV10 force constants in VASP, 4 runs (97 to 100 atoms): 725 to 944 s each on 16 vCPUs (AMD EPYC, Intel Xeon).", "r²SCAN+rVV10 elastic constants in VASP, 6 runs (97 to 100 atoms): 699 to 2,012 s each on 16 vCPUs (AMD EPYC, Intel Xeon).", "HSE06 levels in VASP, 4 runs (97 to 100 atoms): 222 to 334 s each on 16 vCPUs (AMD EPYC, Intel Xeon).", "r²SCAN optical spectrum in VASP, 4 runs (97 to 100 atoms): 671 to 1,182 s each on 16 vCPUs (AMD EPYC, Intel Xeon)."]}